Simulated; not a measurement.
{"property": "binding energies and charge levels of a defect pair", "host": "bulk hexagonal BN", "formula": "BN", "space_group": "P6_3/mmc", "defect": "an interstitial H next to an interstitial H", "symbol": "H_i–H_i", "method": "The defects' values and the gaps are calculated by DFT, and not measured. The main ones are the hybrid HSE06's, with PBE0's and r²SCAN's beside them where those were obtained. The program is the DFT code, a plane-wave PAW code, at 420 eV, with one mean-value k-point in each supercell. In every functional the cell is held at the measured lattice, and the host's sites and the distances between them are r²SCAN's. At each charge r²SCAN relaxed many starts in the small cell (sites, bonds made or broken, spins and random moves), and the best of those in the main cell. HSE06 then relaxed the best few at the charges that might be stable, with further starts where a carrier might settle on one atom. PBE0, whose gap is wider, relaxed HSE06's lowest states again. Charged cells have Kumagai and Oba's correction (Phys. Rev. B 89, 195205), by our own code, with the static permittivity. Band edges are the perfect crystal's in the same functional, a hybrid's from a coarse mesh plus r²SCAN's change to a fine one, and they aren't shifted to the measured gap. As a check of the size, r²SCAN's lowest structures were relaxed again in the large cell. There is no spin–orbit coupling, dispersion term or vibrational energy. Each run's spin is collinear and fixed. Open shells with no net spin were tried only on dangling bonds in a covalent crystal, or where some moments had turned over by themselves. Holes on separate anions were mostly tried only with parallel spins, so their net spin is undecided.", "known_error": "Against 60 measured levels of pairs, most of them in Si and none a deep one in an oxide, this method's HSE06 missed by 0.09 eV on average and by at most 0.42, so close levels or spins may be in the wrong order, and 14 of the 60 came out metastable or at or beyond a band's edge. Against 18 measured binding energies HSE06 missed by 0.21 eV on average and by at most 0.74, nearly always binding too strongly. Other functionals' values weren't checked against measurements. Levels in wide-gap oxides and nitrides are probably less sure, since they move with the share of exact exchange. The large cell moved about 95% of r²SCAN's levels and bindings by 0.09 eV or less, though it tends to move a layered host's further. Searching 61 defects again, with three times the random moves, found a lower state in HSE06 for 5 of them, by 0.2 to 0.5 eV, and at 7 of 183 stable charges.", "definitions": "The two parts are nearest neighbours of their kinds of site, and an interstitial lies beside its partner or on an atom beside it. A binding energy is the separate parts' energy less the pair's, so it's positive where they attract. At a fixed charge the parts share it in the cheapest way that their counted states allow, which may leave a hole (h⁺) or an electron (e⁻) to the crystal. At a given Fermi level each has its own stable charge, and electrons come and go at that level. A neutral defect is the lowest of its neutral state and its charged ones with their carriers given to the crystal, at the band's edge or self-trapped. Each charge has the lowest sites, shape and spin that were found for it, so a level may join states on unlike sites. Levels are thermodynamic. Stable charges, structures and unlabelled values are HSE06's. A level at or just beyond an edge is of a localised state, and may lie inside the real gap, above all where HSE06's is too narrow. Another functional's values are for the same charges, from its own valence band, and may lie outside its own gap. They're left out where no such state was obtained in it, or its lowest isn't counted. A state isn't counted if a carrier has over 30% of its weight spread on the far half of the atoms, so shallow, hydrogen-like levels are missing, and such a donor or acceptor shows as charged across the gap. Nor is one in which the host breaks down at an extreme charge, by joining its anions with more holes than the parts bring or by further atoms leaving their sites, though most that have a milder charge's shape do count, as do most pairs with v_O at +2. Such states weren't searched in full. A state's energy is its cell's less the perfect cell's, with its electrons exchanged at the valence band's top and no reservoir for its atoms. Its nearest atoms are in Å from its middle. An atom's moment is the spin in its share of the cell, which can be a neighbour's dangling bond's. A small v is a vacancy.", "notes_with_values_in_HSE06_unless_they_name_another_method": ["Some of these results are doubtful; see the notes after them."], "band_gap_eV": {"HSE06": 5.55, "PBE0": 6.3, "r2SCAN": 4.79}, "binding_energies": {"at_fixed_charge": [{"reaction": "H_i(+1) + H_i(+1) → H_i–H_i(+2)", "binding_eV": {"HSE06": -1.04, "PBE0": -1.04, "r2SCAN": -1.03, "r2SCAN_in_the_large_cell": -0.99}}, {"reaction": "H_i(-1) + H_i(+1) → H_i–H_i(0)", "binding_eV": {"HSE06": 2.9, "PBE0": 2.91, "r2SCAN": 2.98, "r2SCAN_in_the_large_cell": 3.01}}, {"reaction": "H_i(-1) + H_i(-1) → H_i–H_i(-2)", "binding_eV": {"HSE06": -0.77, "PBE0": -0.77, "r2SCAN": -0.77, "r2SCAN_in_the_large_cell": -0.69}}], "by_fermi_level_in_HSE06": [{"fermi_level": "the valence band's top", "reaction": "H_i(+1) + H_i(+1) → H_i–H_i(+2)", "binding_eV": {"HSE06": -1.04}}, {"fermi_level": "mid-gap", "reaction": "H_i(+1) + H_i(+1) + 2 e⁻ → H_i–H_i(0)", "binding_eV": {"HSE06": 2.35}}, {"fermi_level": "the conduction band's bottom", "reaction": "H_i(-1) + H_i(-1) → H_i–H_i(-2)", "binding_eV": {"HSE06": -0.77}}], "between_neutral_defects_in_HSE06": {"binding_eV": {"HSE06": 4.03}, "with_their_carriers_in_the_crystal": []}}, "stable_charges_in_HSE06": [2, 0, -2], "charge_transition_levels": [{"transition": "(+2/0)", "above_valence_band_eV": {"HSE06": 1.08, "PBE0": 1.45, "r2SCAN": 0.45, "r2SCAN_in_the_large_cell": 0.46}, "below_conduction_band_in_HSE06_eV": 4.47}, {"transition": "(0/-2)", "above_valence_band_eV": {"HSE06": 4.88, "PBE0": 5.26, "r2SCAN": 4.34, "r2SCAN_in_the_large_cell": 4.31}, "below_conduction_band_in_HSE06_eV": 0.67}], "levels_of_metastable_charges_between": [{"transition": "(+2/+1)", "above_valence_band_eV": {"HSE06": 2.06, "r2SCAN": 1.32}, "below_conduction_band_in_HSE06_eV": 3.49}, {"transition": "(+1/0)", "above_valence_band_eV": {"HSE06": 0.1, "r2SCAN": -0.41}, "below_conduction_band_in_HSE06_eV": 5.45}, {"transition": "(-1/-2)", "above_valence_band_eV": {"HSE06": 3.98, "r2SCAN": 3.51}, "below_conduction_band_in_HSE06_eV": 1.58}], "parts_alone": {"H_i": {"stable_charges_in_HSE06": [1, -1], "charge_transition_levels": [{"transition": "(+1/-1)", "above_valence_band_eV": {"HSE06": 3.05, "PBE0": 3.42, "r2SCAN": 2.46, "r2SCAN_in_the_large_cell": 2.46}, "below_conduction_band_in_HSE06_eV": 2.5}], "levels_of_metastable_charges_between": [{"transition": "(+1/0)", "above_valence_band_eV": {"HSE06": 3.61, "PBE0": 4.0, "r2SCAN": 2.9, "r2SCAN_in_the_large_cell": 2.89}, "below_conduction_band_in_HSE06_eV": 1.94}, {"transition": "(0/-1)", "above_valence_band_eV": {"HSE06": 2.48, "PBE0": 2.85, "r2SCAN": 2.02, "r2SCAN_in_the_large_cell": 2.03}, "below_conduction_band_in_HSE06_eV": 3.07}]}}, "states": [{"method": "HSE06", "charge": 2, "stable_for_fermi_levels_eV": [0.0, 1.08], "net_spin_μB": 0, "structure": "One H lies between the sites, with 1 N at 1.03 Å. One H lies between the sites, with 1 N at 1.03 Å. Those two atoms are 2.01 Å apart.", "energy_eV": {"HSE06": -32.545}, "of_which_Kumagai_Oba_correction_eV": 1.46, "nearest_atoms": ["H -0.76 0.43 0.49", "H 0.76 -0.43 -0.49", "N -0.67 0.38 1.52", "N 0.68 -0.38 -1.52", "B -1.99 -0.38 1.74", "B 1.99 0.39 -1.74", "B 0.67 -1.90 -1.74", "B -0.66 1.90 1.74"]}, {"method": "HSE06", "charge": 1, "stable_for_fermi_levels_eV": null, "net_spin_μB": 1, "structure": "One H lies between the sites, with 1 N at 1.03 Å. One H lies between the sites, with 1 B at 1.34 Å. Those two atoms are 3.09 Å apart. Its largest moments, in μB, are 0.34 on H and 0.14 on N.", "energy_eV": {"HSE06": -30.488}, "of_which_Kumagai_Oba_correction_eV": 0.361}, {"method": "HSE06", "charge": 0, "stable_for_fermi_levels_eV": [1.08, 4.88], "net_spin_μB": 0, "structure": "One H lies between the sites, with 1 H at 0.73 Å, 5 N at 2.23 to 2.59 Å and 5 B at 2.24 to 2.56 Å. One H lies between the sites, with 1 H at 0.73 Å, 5 N at 2.23 to 2.59 Å and 6 B at 2.24 to 2.66 Å. Those two atoms are 0.73 Å apart.", "energy_eV": {"HSE06": -30.387}, "of_which_Kumagai_Oba_correction_eV": 0, "nearest_atoms": ["H 0.01 -0.37 -0.01", "H -0.01 0.37 0.01"]}, {"method": "HSE06", "charge": -1, "stable_for_fermi_levels_eV": null, "net_spin_μB": 1, "structure": "One H lies between the sites, with 1 H at 0.97 Å and 1 B at 1.41 Å. One H lies between the sites, with 1 H at 0.97 Å and 1 B at 1.41 Å. Those two atoms are 0.97 Å apart. Its largest moments, in μB, are 0.20 on H, 0.20 on H, 0.12 on B and 0.12 on B.", "energy_eV": {"HSE06": -24.608}, "of_which_Kumagai_Oba_correction_eV": 0.312}, {"method": "HSE06", "charge": -2, "stable_for_fermi_levels_eV": [4.88, 5.55], "net_spin_μB": 0, "structure": "One H lies between the sites, with 1 B at 1.20 Å. One H lies between the sites, with 1 B at 1.20 Å. Those two atoms are 1.83 Å apart.", "energy_eV": {"HSE06": -20.632}, "of_which_Kumagai_Oba_correction_eV": 1.315, "nearest_atoms": ["H 0.01 -0.85 -0.34", "H -0.01 0.85 0.34", "B 0.01 -0.79 -1.54", "B 0.00 0.78 1.54"]}], "search": {"charges_tried": [-4, -3, -2, -1, 0, 1, 2, 3, 4], "r2SCAN_relaxations_in_the_small_cell": 278, "r2SCAN_relaxations_in_the_main_cell": 28, "HSE06_relaxations": 7}, "host_crystal": {"lattice": "measured (Wyckoff, Crystal Structures, volume 1, 1963), with the atoms relaxed in r²SCAN", "primitive_cell_Å": ["2.5040 0.0000 0.0000", "-1.2520 2.1685 0.0000", "0.0000 0.0000 6.6610"], "atoms_Å": ["B 0.0000 1.4457 1.6652", "B 1.2520 0.7228 4.9958", "N 0.0000 1.4457 4.9958", "N 1.2520 0.7228 1.6652"], "static_permittivity_in_r2SCAN_xx_yy_zz": [6.2, 6.2, 3.1], "supercells": {"small": {"atoms": 96, "nearest_image_Å": 10}, "main": {"atoms": 168, "nearest_image_Å": 12.8, "matrix": [[-2, 3, -1], [-2, 3, 1], [5, 3, -1]], "k_point": [0.23, 0.27, 0.25]}, "large": {"atoms": 344, "nearest_image_Å": 15.9}}}, "notes_on_the_results": {"notes_with_values_in_HSE06_unless_they_name_another_method": ["H_i–H_i(+2) was, in r²SCAN, 0.27 eV lower with its parts further apart, which isn't counted.", "H_i–H_i(-2) was, in r²SCAN, 0.35 eV lower in a cell that had distorted as a whole, which isn't counted.", "No state of H_i(-2) was found, as each relaxation that ended had changed it into other defects or distorted the whole cell."]}, "run_times": ["search of many r²SCAN relaxations, four at a time, in the small cell, 11 runs (97 to 98 atoms): 283 to 913 s each on 16 vCPUs (AMD EPYC, Intel Xeon).", "r²SCAN relaxation, in the main cell, 29 runs: 33 to 192 s each on 8 vCPUs (AMD EPYC, Intel Xeon).", "HSE06 band edges, in the primitive cell (4 atoms): 6 s on 32 vCPUs (AMD EPYC).", "r²SCAN band edges, in the primitive cell, 2 runs (4 atoms): 7 s each on 32 vCPUs (AMD EPYC).", "HSE06 relaxation, in the main cell, 8 runs: 5 to 12 s each on one H100.", "HSE06 relaxation, in the main cell, which ended unfinished: 19 s on one H100.", "r²SCAN relaxation, in the large cell, 4 runs: 4 to 5 s each on one H100.", "PBE0 relaxation, in the main cell, 4 runs: 4 to 6 s each on one H100.", "PBE0 band edges, in the primitive cell (4 atoms): 7 s on 32 vCPUs (AMD EPYC)."]}